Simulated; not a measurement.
{"material": "amorphous SiO₂/largely crystalline HfO₂ with an oxide layer of Pr, at 10.9×10¹⁴ cations/cm²", "family": "thinner and thicker dipole layers between amorphous silica and largely crystalline hafnia", "design": {"dopant": "Pr", "codopant": null, "share": 50, "cations": 12}, "added_cations_1e14_per_cm2": {"Pr": 10.88}, "method": "Learned potentials made this structure. NEP89 quenched the two films, and PET-MAD relaxed them, and then, with every mass set to 25 u, melted the middle of the stack at 5000 K, held it at 3200 K for 4.5 ps, cooled it to 1400 K in 9 ps and then to 100 K, and relaxed it. r²SCAN in our DFT code at 500 eV (PAW, Γ point, dipole correction) then relaxed it for up to 12 steps, towards 0.12 eV/Å. Atoms tagged 0 stayed where the potentials put them, and those tagged 2 moved as one body. The undoped stacks' and crystalline oxides' values were calculated beforehand in our DFT code, with the same PAW files. A threshold shift is the vacuum step of a blank, which is the same stack with a layer of HfO₂, less this stack's. The learned potential is poor for open 4f shells, so it melted La in place of Pr, and only the DFT relaxation tells the two apart. There Pr is trivalent, with its 4f electrons held in the core, so their levels are left out of the gap. The blank's layer has as many cations as this one. What HSE06 adds to the blank is taken from a blank with eight. No cell was tested for whether bonds still join the silica to the hafnia.", "check_against_measurements": "At this dose the method failed its check. With La, Al and Y, mean shifts from the blank were 0.37 V off, where predicting no shift gives 0.29, though the three came out in the measured order. From the stack with no layer, which wasn't the check's zero, they were 0.20 V off. The measured values were interpolated or scaled from other doses, and the other elements and quantities are unchecked at this one. No measured shift was compared for Pr.", "limits": "There is no silicon channel, gate metal or fixed charge, and the layer was put at the interface by hand. The potentials have no explicit long-range electrostatics. PET-MAD's energies favour large dipoles more than r²SCAN's do, so it probably exaggerates differences between layers. The slab's free faces can set its gap. The melt's height is fixed by an assumed volume for each oxide, which the added thickness mostly repeats.", "note": "This is one small glass. Its step scatters from glass to glass by 0.6 to 1.2 V, depending on the layer, so only the mean of many is a prediction. A state's shares are as our DFT code divides it among the atoms, and another division would give other shares.", "caution": "Some of these results are doubtful; see the notes after them.", "zero_of_the_shifts": "The blank only adds HfO₂ to HfO₂, which should shift nothing, yet its vacuum step lies 0.41 ± 0.05 V from that of the stack with no layer, for an unknown cause. So the zero of these shifts is unsure by about that much, and those from the blank were mostly more negative than the measured ones.", "threshold_shift_of_all_cells_V": {"mean": -0.858, "standard_error": 0.08, "cells": 127, "mean_from_the_stack_with_no_layer": -0.445}, "r2SCAN": {"vacuum_step_hafnia_less_silica_eV": -1.318, "slab_gap_eV": 3.848, "highest_filled_state_shares": {"Si": 0.0, "O": 0.92, "Hf": 0.02, "Pr": 0.05}, "lowest_empty_state_shares": {"Si": 0.0, "O": 0.4, "Hf": 0.6, "Pr": 0.0}, "threshold_shift_V": -0.369, "largest_force_left_eV_per_angstrom": 0.378, "dopants": {"Pr": {"effective_coordination_number": 5.5, "oxygen_bond_angstrom": 2.409, "share_of_its_oxygens_on_Si": 0.54, "share_of_its_oxygens_on_Hf": 0.46}}, "Si_O_Si_bridges": 38, "oxygens_on_one_Si": 20, "O_O_bonds": 0}, "structure_from_the_learned_potentials": {"cell_angstrom": [10.5, 10.5, 31.0], "elements": "Si O Si O O O O O O Si O O O O Si Si O Si O Si O O O O Si O Si Si O O Si O O Si Si Si O O O Si O Si O O O Si Si Si Si O O O O O O O O O O O Si Si O O Si O O Si O O O O Hf O O O O O O O O O O O Hf Hf Hf O Hf O O O O O Hf Hf O O Hf O Hf O O O Hf O O O O Hf Hf O O Hf O O O O Hf Hf O O Hf Hf O O Hf O O Hf O O O Hf Hf O O O Hf O Hf O Hf O Pr O O Pr Pr O Pr O O O O Pr Pr Pr O O O Pr O Pr Pr Pr O O O O O O Pr O", "tags": "111010101100101011100001100001100000100110101101111001101110001000011100111121222112111212221112212122221211222122212111211211122111122112212222111111111111111111111111111111", "positions_angstrom": [[4.675, 7.55, 15.501], [10.421, 0.864, 10.32], [2.489, 9.067, 11.556], [9.895, 1.526, 6.231], [5.786, 5.533, 11.991], [2.95, 8.216, 5.509], [7.564, 2.25, 18.07], [3.954, 6.67, 8.934], [0.618, 9.827, 18.125], [0.033, 0.437, 11.948], [7.539, 0.433, 5.462], [5.524, 9.154, 5.434], [8.194, 5.168, 12.769], [8.316, 4.594, 7.874], [6.782, 8.905, 11.026], [4.426, 3.384, 8.757], [7.258, 4.521, 15.168], [7.298, 4.236, 9.134], [1.962, 2.399, 10.573], [0.412, 2.685, 6.774], [1.203, 8.597, 7.42], [1.874, 0.763, 8.398], [1.94, 2.366, 6.357], [7.508, 7.587, 11.642], [7.28, 5.933, 11.618], [10.326, 4.081, 6.209], [7.068, 9.426, 5.904], [8.041, 10.284, 8.504], [0.317, 2.795, 8.403], [5.572, 8.384, 10.066], [3.424, 2.526, 11.409], [9.375, 7.399, 7.454], [2.1, 6.208, 7.003], [9.219, 7.242, 5.837], [4.06, 9.236, 6.163], [2.875, 1.327, 7.208], [1.899, 5.753, 13.696], [3.12, 4.274, 8.428], [8.546, 5.795, 5.512], [10.478, 10.475, 16.717], [6.424, 9.908, 12.219], [1.636, 7.568, 6.23], [10.212, 1.86, 12.68], [5.764, 4.244, 8.403], [7.527, 2.965, 10.111], [8.433, 5.344, 14.4], [8.265, 1.59, 6.339], [4.236, 8.271, 9.178], [0.592, 6.83, 10.63], [4.51, 3.01, 10.308], [7.644, 9.986, 10.043], [0.289, 7.352, 5.304], [3.415, 0.221, 6.164], [10.371, 5.797, 11.556], [3.611, 8.709, 12.629], [9.588, 9.929, 8.168], [7.564, 5.549, 10.074], [3.228, 8.332, 15.559], [8.846, 0.174, 16.698], [7.849, 1.303, 7.918], [10.303, 8.498, 8.218], [2.657, 5.803, 8.478], [1.582, 5.981, 9.651], [7.112, 9.356, 7.536], [8.732, 4.411, 6.33], [4.313, 8.902, 7.714], [8.168, 8.371, 5.302], [1.003, 1.704, 9.43], [3.143, 3.739, 12.444], [10.383, 7.98, 9.742], [4.19, 2.051, 7.854], [7.878, 3.098, 5.838], [0.78, 4.553, 16.522], [2.333, 6.314, 19.737], [1.665, 4.128, 18.334], [7.269, 1.088, 14.24], [0.689, 4.331, 25.696], [4.47, 2.987, 20.996], [4.19, 4.332, 25.697], [0.69, 9.581, 25.697], [9.442, 1.922, 23.687], [4.132, 0.723, 22.085], [7.482, 8.473, 17.409], [7.69, 9.58, 25.696], [8.275, 3.806, 19.047], [2.632, 2.163, 21.613], [5.875, 7.17, 21.519], [4.191, 9.58, 25.697], [2.626, 7.197, 21.537], [5.941, 9.898, 23.877], [5.939, 1.924, 23.688], [9.441, 9.897, 23.876], [4.375, 8.543, 21.626], [5.817, 8.592, 14.99], [6.541, 7.048, 18.364], [2.44, 8.43, 25.268], [4.187, 7.14, 25.634], [0.189, 9.405, 15.53], [9.441, 3.18, 25.27], [2.026, 3.918, 21.142], [4.191, 5.765, 24.167], [7.692, 4.331, 25.698], [7.693, 7.139, 25.637], [4.192, 1.89, 25.644], [9.247, 7.073, 21.336], [2.44, 4.649, 23.878], [4.195, 5.943, 22.009], [9.956, 8.848, 20.922], [9.441, 4.644, 23.874], [5.941, 3.18, 25.27], [9.441, 8.429, 25.268], [7.71, 0.692, 22.095], [0.69, 7.138, 25.641], [4.192, 0.518, 24.171], [2.435, 7.176, 23.683], [5.022, 6.853, 19.688], [0.691, 1.89, 25.643], [1.535, 7.717, 11.668], [0.775, 4.907, 19.965], [0.622, 10.224, 20.176], [2.442, 1.928, 23.689], [7.313, 7.922, 20.22], [9.247, 1.938, 21.551], [2.44, 3.182, 25.272], [7.48, 2.956, 20.873], [0.69, 6.261, 21.878], [3.968, 10.037, 20.26], [5.942, 4.648, 23.879], [5.941, 7.173, 23.685], [5.989, 1.778, 21.543], [2.173, 8.869, 20.428], [0.698, 0.994, 21.936], [2.453, 0.996, 19.958], [7.692, 0.515, 24.17], [0.69, 5.767, 24.167], [2.207, 3.585, 15.619], [8.83, 6.905, 14.663], [7.691, 1.889, 25.639], [0.692, 0.517, 24.17], [4.359, 3.497, 17.474], [7.693, 5.764, 24.168], [9.444, 7.173, 23.685], [5.94, 8.43, 25.267], [2.442, 9.901, 23.88], [8.422, 2.467, 15.906], [4.003, 1.23, 12.103], [9.839, 4.46, 14.779], [0.747, 4.005, 12.79], [0.849, 7.52, 14.373], [9.532, 5.969, 19.731], [4.695, 10.488, 13.908], [4.585, 6.24, 14.558], [3.852, 9.77, 18.319], [9.48, 0.858, 19.885], [4.933, 6.996, 17.047], [2.863, 1.707, 17.231], [8.065, 9.213, 14.789], [7.68, 10.324, 18.786], [7.597, 6.094, 22.072], [5.778, 0.443, 20.057], [9.544, 4.019, 17.507], [7.689, 1.479, 11.912], [0.583, 1.451, 16.509], [4.165, 4.619, 19.374], [4.587, 3.921, 15.268], [2.51, 7.966, 17.809], [6.856, 5.12, 18.649], [9.916, 3.46, 20.428], [1.098, 6.481, 16.538], [3.051, 9.023, 10.026], [9.348, 9.986, 12.46], [1.536, 10.284, 12.051], [3.751, 6.178, 12.357], [4.202, 1.586, 15.435]]}, "structure_after_r2SCAN": {"cell_angstrom": [10.5, 10.5, 31.0], "elements": "Si O Si O O O O O O Si O O O O Si Si O Si O Si O O O O Si O Si Si O O Si O O Si Si Si O O O Si O Si O O O Si Si Si Si O O O O O O O O O O O Si Si O O Si O O Si O O O O Hf O O O O O O O O O O O Hf Hf Hf O Hf O O O O O Hf Hf O O Hf O Hf O O O Hf O O O O Hf Hf O O Hf O O O O Hf Hf O O Hf Hf O O Hf O O Hf O O O Hf Hf O O O Hf O Hf O Hf O Pr O O Pr Pr O Pr O O O O Pr Pr Pr O O O Pr O Pr Pr Pr O O O O O O Pr O", "tags": "111010101100101011100001100001100000100110101101111001101110001000011100111121222112111212221112212122221211222122212111211211122111122112212222111111111111111111111111111111", "positions_angstrom": [[4.346, 7.803, 15.413], [10.406, 0.817, 10.307], [2.43, 9.083, 11.451], [9.895, 1.526, 6.231], [5.5, 5.944, 11.814], [2.95, 8.216, 5.509], [7.275, 2.81, 17.48], [3.954, 6.67, 8.934], [0.39, 10.669, 17.934], [-0.012, 0.444, 11.946], [7.539, 0.433, 5.462], [5.524, 9.154, 5.434], [7.911, 5.382, 12.597], [8.316, 4.594, 7.874], [6.659, 9.068, 11.015], [4.426, 3.384, 8.757], [7.096, 4.758, 14.994], [7.269, 4.332, 9.116], [1.865, 2.462, 10.557], [0.412, 2.685, 6.774], [1.203, 8.597, 7.42], [1.874, 0.763, 8.398], [1.94, 2.366, 6.357], [7.449, 7.767, 11.527], [7.031, 6.17, 11.464], [10.326, 4.081, 6.209], [7.068, 9.426, 5.904], [8.041, 10.284, 8.504], [0.317, 2.795, 8.403], [5.459, 8.587, 10.05], [3.309, 2.706, 11.366], [9.375, 7.399, 7.454], [2.1, 6.208, 7.003], [9.219, 7.242, 5.837], [4.06, 9.236, 6.163], [2.875, 1.327, 7.208], [1.354, 5.998, 13.916], [3.12, 4.274, 8.428], [8.546, 5.795, 5.512], [10.267, 10.997, 16.451], [6.331, 10.069, 12.225], [1.636, 7.568, 6.23], [10.071, 1.887, 12.604], [5.764, 4.244, 8.403], [7.541, 3.114, 10.13], [8.22, 5.598, 14.184], [8.265, 1.59, 6.339], [4.166, 8.279, 9.164], [0.555, 6.81, 10.593], [4.494, 2.993, 10.304], [7.602, 10.103, 10.054], [0.289, 7.352, 5.304], [3.415, 0.221, 6.164], [10.306, 5.778, 11.496], [3.639, 8.783, 12.419], [9.588, 9.929, 8.168], [7.382, 5.718, 9.959], [2.999, 8.691, 15.142], [8.648, 0.489, 16.453], [7.849, 1.303, 7.918], [10.303, 8.498, 8.218], [2.657, 5.803, 8.478], [1.554, 5.995, 9.62], [7.112, 9.356, 7.536], [8.732, 4.411, 6.33], [4.313, 8.902, 7.714], [8.168, 8.371, 5.302], [0.972, 1.691, 9.415], [2.98, 4.048, 12.229], [10.359, 7.998, 9.75], [4.19, 2.051, 7.854], [7.878, 3.098, 5.838], [0.735, 5.179, 15.876], [1.801, 7.232, 19.247], [1.598, 4.878, 17.711], [7.122, 1.379, 14.082], [0.215, 5.344, 25.307], [3.994, 3.965, 20.763], [3.717, 5.345, 25.307], [0.216, 10.594, 25.308], [8.968, 2.935, 23.298], [3.658, 1.636, 21.68], [6.942, 9.223, 17.047], [7.217, 10.593, 25.307], [7.877, 4.393, 18.45], [2.165, 3.157, 21.202], [5.448, 7.956, 21.15], [3.718, 10.593, 25.307], [2.075, 8.018, 21.112], [5.467, 10.911, 23.488], [5.465, 2.938, 23.298], [8.968, 10.91, 23.487], [4.024, 9.344, 20.956], [5.57, 8.636, 14.753], [6.248, 7.69, 18.075], [1.966, 9.443, 24.878], [3.713, 8.153, 25.245], [0.315, 9.804, 15.52], [8.968, 4.194, 24.88], [1.482, 4.789, 20.401], [3.717, 6.778, 23.777], [7.219, 5.344, 25.308], [7.219, 8.152, 25.248], [3.718, 2.904, 25.254], [8.876, 7.978, 20.894], [1.966, 5.662, 23.489], [3.658, 6.878, 21.692], [9.274, 9.856, 20.388], [8.968, 5.658, 23.485], [5.467, 4.193, 24.881], [8.968, 9.442, 24.879], [7.264, 1.699, 21.704], [0.217, 8.152, 25.252], [3.718, 1.531, 23.782], [1.961, 8.189, 23.294], [4.937, 7.089, 19.474], [0.218, 2.903, 25.253], [1.486, 7.714, 11.665], [0.224, 5.68, 19.041], [0.165, 11.17, 19.913], [1.969, 2.941, 23.299], [6.813, 8.815, 19.797], [8.785, 2.968, 21.137], [1.967, 4.195, 24.882], [6.959, 3.796, 20.275], [0.217, 7.247, 21.58], [3.499, 10.924, 19.877], [5.468, 5.661, 23.489], [5.468, 8.186, 23.296], [5.513, 2.669, 21.11], [1.641, 9.858, 20.389], [0.204, 1.995, 21.576], [1.999, 1.946, 19.577], [7.218, 1.528, 23.78], [0.216, 6.78, 23.778], [2.086, 3.893, 15.206], [8.602, 7.162, 14.477], [7.217, 2.902, 25.25], [0.218, 1.53, 23.781], [4.193, 3.79, 17.42], [7.219, 6.777, 23.778], [8.97, 8.186, 23.296], [5.467, 9.443, 24.878], [1.968, 10.914, 23.49], [8.414, 2.72, 15.505], [3.773, 1.464, 12.214], [9.589, 4.653, 14.506], [0.68, 4.028, 12.746], [0.36, 8.012, 14.012], [9.235, 7.101, 19.199], [4.408, 10.618, 13.883], [4.27, 6.316, 14.773], [3.298, 10.559, 17.975], [9.083, 1.898, 19.47], [4.44, 7.631, 17.034], [2.464, 2.274, 16.965], [7.68, 9.488, 14.771], [7.34, 10.963, 18.621], [7.238, 7.018, 21.679], [5.342, 1.3, 19.648], [9.568, 4.782, 17.379], [7.64, 1.56, 11.8], [0.185, 1.998, 16.034], [3.545, 5.357, 18.964], [4.814, 3.999, 15.347], [1.951, 8.733, 17.325], [6.759, 5.835, 17.793], [9.359, 4.542, 20.054], [0.682, 7.12, 16.247], [2.882, 9.004, 9.899], [9.443, 9.895, 12.572], [1.502, 10.282, 12.053], [3.512, 6.351, 12.63], [4.015, 1.798, 15.33]]}, "notes_on_the_results": {"known_limit": "Where our DFT code holds a lanthanide's 4f shell in the core, it uses pslibrary's PAW files with an added f projector. That projector was set by agreement with VASP, so a repeat in VASP isn't wholly independent. "}, "run_times": ["melt and quench of 2 cells with the learned potential PET-MAD, 64 runs (174 atoms): 2,315 to 6,805 s each on 4 vCPUs (AMD EPYC, Intel Xeon).", "r²SCAN relaxation in our DFT code, 128 runs (174 atoms): 188 to 1,014 s each on 16 vCPUs (AMD EPYC, Intel Xeon).", "HSE06 single point in our DFT code, 4 runs (174 atoms): 614 to 946 s each on 16 vCPUs (AMD EPYC, Intel Xeon)."]}